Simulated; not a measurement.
{"formula": "K2YP2S7", "space_group": "C2", "property": "electric field gradients and quadrupole couplings", "method": {"name": "r²SCAN+rVV10", "program": "dft", "known_error": "In our tests on 74 crystals, 83 quadrupole couplings of various elements lay typically 10% from the measured ones, and within 25% four times in five, though small ones can be far off."}, "notes": ["The gradients are for atoms at rest. Vzz is the tensor's principal value of largest size. A coupling is the size of eQVzz/h, for the isotope's tabulated quadrupole moment Q (Stone, IAEA, INDC(NDS)-0833, 2021). A site's number counts its element's sites in the structure's order.", "The remaining notes are on the crystal's structure and ground state.", "The gap in r²SCAN+rVV10 is typically 20 to 30% too narrow, by our tests."], "caution": "Some of these results are doubtful; see the notes after them.", "values": {"sites": {"K1": {"Vzz_1e21_V_per_m2": 1.9, "asymmetry": 0.85, "Vzz_axis": "at 83° to its shortest bond (to S)", "isotope": "39K", "quadrupole_coupling_size_MHz": 2.76, "highest_NQR_line_MHz": 1.54}, "K2": {"Vzz_1e21_V_per_m2": 0.87, "asymmetry": 0.63, "Vzz_axis": "at 49° to its shortest bond (to S)", "isotope": "39K", "quadrupole_coupling_size_MHz": 1.27, "highest_NQR_line_MHz": 0.675}, "Y": {"Vzz_1e21_V_per_m2": -5.31, "asymmetry": 0.47}, "P1": {"Vzz_1e21_V_per_m2": 1.79, "asymmetry": 0.93}, "P2": {"Vzz_1e21_V_per_m2": 1.37, "asymmetry": 0.04}, "S1": {"Vzz_1e21_V_per_m2": 17.9, "asymmetry": 0.2, "isotope": "33S", "quadrupole_coupling_size_MHz": 30.1, "highest_NQR_line_MHz": 15.1}, "S2": {"Vzz_1e21_V_per_m2": 17.2, "asymmetry": 0.17, "isotope": "33S", "quadrupole_coupling_size_MHz": 28.9, "highest_NQR_line_MHz": 14.5}, "S3": {"Vzz_1e21_V_per_m2": 17.4, "asymmetry": 0.25, "isotope": "33S", "quadrupole_coupling_size_MHz": 29.3, "highest_NQR_line_MHz": 14.8}, "S4": {"Vzz_1e21_V_per_m2": 18.5, "asymmetry": 0.29, "isotope": "33S", "quadrupole_coupling_size_MHz": 31.0, "highest_NQR_line_MHz": 15.7}, "S5": {"Vzz_1e21_V_per_m2": 17.8, "asymmetry": 0.26, "isotope": "33S", "quadrupole_coupling_size_MHz": 29.9, "highest_NQR_line_MHz": 15.1}, "S6": {"Vzz_1e21_V_per_m2": 17.6, "asymmetry": 0.2, "isotope": "33S", "quadrupole_coupling_size_MHz": 29.5, "highest_NQR_line_MHz": 14.9}, "S7": {"Vzz_1e21_V_per_m2": 16.6, "asymmetry": 0.26, "isotope": "33S", "quadrupole_coupling_size_MHz": 27.8, "highest_NQR_line_MHz": 14.0}}}, "structure": {"cell": {"a": 22.409, "b": 6.66, "c": 8.455, "beta": 78.21}, "sites": [["K", "4c", 0.0248, 0, 0.2289], ["K", "4c", 0.1934, -0.0332, 0.636], ["Y", "4c", 0.1575, 0.4808, 0.0454], ["P", "4c", 0.032, 0.4971, 0.8815], ["P", "4c", 0.1998, 0.0252, 0.2222], ["S", "4c", 0.019, 0.4965, 0.2855], ["S", "4c", 0.0831, 0.2464, 0.8918], ["S", "4c", 0.0844, 0.7431, 0.8971], ["S", "4c", 0.1446, 0.7836, 0.2867], ["S", "4c", 0.2177, 0.4851, 0.7158], ["S", "4c", 0.1564, 0.2713, 0.3336], ["S", "4c", 0.2183, 0.0901, 0.9785]], "relaxed_in": "r²SCAN+rVV10", "starting_structure": "a guess, made by putting other elements into another crystal's structure, and relaxing or resizing it with learned potentials"}, "ground_state": {"method": "r²SCAN+rVV10", "program": "dft", "energy_above_hull_meV_per_atom": 16, "magnetic_order": "none"}, "notes_on_the_results": {"notes": ["Where the asymmetry is near 1, Vzz's sign and axis say little.", "The remaining notes are on the crystal's structure and ground state.", "The crystal's relaxation moved far from the starting structure.", "The crystal lies 16 meV per atom above another structure of this formula, one built by analogy with a form of K₂NdP₂S₇, in space group P2_1/c."]}, "run_times": {"this_property": ["r²SCAN+rVV10 single point with electric field gradients (24 atoms, 72 k-points): 21 s on 16 vCPUs (Intel Xeon)."]}}